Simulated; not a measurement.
{"formula": "Sc2HfAlC", "space_group": "P4/mmm", "property": "surface energy and work function", "of": {"face": "(0 0 1)", "terminations": ["HfAl, with Sc2C at 2.24 Å beneath it as cut", "Sc2C, with HfAl at 2.24 Å beneath it as cut"]}, "method": {"name": "r²SCAN on a slab", "program": "dft", "known_error": "In our r²SCAN tests, work functions were 0.2 eV too low on average and up to 0.7 (37 faces of 16 crystals), and five elements' mean surface energies within 21% of measurement; compounds' are untested."}, "notes": ["The surface stress is rough: in our test on one face of a metal, it went from 0.8 to 1.9 N/m with the mesh and the thickness.", "The cut breaks 20.1 Sc–Al (3.16 Å), 20.1 Sc–Hf (3.16 Å) and 5.0 Hf–C (2.24 Å) bonds per nm², for the two new faces together.", "The slab's two sides differ, so its energy and stress are their means, and any pair of numbers is in the order of the terminations.", "The slab is bare and stoichiometric. A learned potential (PET-OMat) chose its cut and starting positions, from which r²SCAN relaxed it, with its middle held. A reconstruction may have been missed, and no other thickness was tried.", "The values leave out spin–orbit coupling."], "values": {"mean_surface_energy_J_per_m2": 1.78, "work_function_eV": [3.55, 3.42], "mean_tensile_surface_stress_averaged_over_directions_N_per_m": 1.9, "outer_atoms_move_out_from_slab_middle_A": [{"Hf": -0.1, "Al": -0.21}, {"Sc": 0.05, "C": -0.06}]}, "structure": {"cell": {"a": 4.466, "c": 4.481}, "sites": [["Sc", "2e", 0, 0.5, 0.5], ["Hf", "1a", 0, 0, 0], ["Al", "1c", 0.5, 0.5, 0], ["C", "1b", 0, 0, 0.5]], "relaxed_in": "r²SCAN", "starting_structure": "a calculated one from the Alexandria database", "slab": {"atoms": 15, "thickness_A": 13.4, "surface_cell": {"a": 4.47, "b": 4.47, "gamma": 90.0}}}, "ground_state": {"method": "r²SCAN", "program": "dft", "energy_above_hull_meV_per_atom": 31, "magnetic_order": "none"}, "run_times": {"this_property": ["The learned potential PET-OMat, first guess at the structure, which DFT may not use (5 atoms): 8 s on 4 vCPUs (AMD EPYC).", "The learned potential PET-OMat, screening and relaxations of candidate slabs, 3 runs (at most 112 atoms): from 34 s (1 face) to 2.6 min (12 faces) on 16 vCPUs, summing to 3.8 min.", "r²SCAN relaxation in a fixed cell, 5 runs (cell with vacuum): from 23 s (15 atoms, 81 k-points, 5 steps) to 5.8 min (50 atoms, 27 k-points, 6 steps) on 16 vCPUs (Intel Xeon), summing to 9.5 min.", "r²SCAN single point, 6 runs: from 26 s (10 atoms, 1,323 k-points) to 4.5 min (50 atoms, 65 k-points, cell with vacuum) on 16 vCPUs (Intel Xeon), summing to 9.3 min.", "r²SCAN single point, 4 runs: from 33 s (5 atoms, 2,535 k-points) to 87 s (15 atoms, 169 k-points, cell with vacuum) on 4 vCPUs (Intel Xeon), summing to 3.9 min.", "Together these used 6.3 vCPU-hours.", "These runs were for 5 cuts of its faces together."]}}